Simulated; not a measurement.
{"fragment": "Co(CO)4", "formula": "CoC4O4", "face": "CoAl(110)", "about": "Part of a network of reactions for the thermal atomic layer deposition of CoAl on itself. The slab was cut from the crystal at rev-vdW-DF2's lattice (a = 2.839 Å), and is 6.2 Å thick, with its lowest 50% of atoms held and Al and Co outermost. It's the face that NiAl and RhAl have lowest in rev-vdW-DF2, and its surface energy is 5% above that of CoAl's own lowest, (210), at the middle of the film's range of chemical potentials. In rev-vdW-DF2's tests of this slab with Cl, CO and an adatom, a finer k-mesh than the energies' moved an energy of adsorption by up to 0.02 eV (0.8%), a wider cell (where the site was the same) by 0.006 eV (0.3%), and more held layers by 0.04 eV (1.9%), where the percentages are of those energies' mean size. The clean slab has no moment in rev-vdW-DF2, but r²SCAN+rVV10 has a magnetic state that is 41 meV an atom lower, which isn't used.", "method": "Plane-wave PAW DFT. rev-vdW-DF2 made the structures and vibrations, from starts that learned potentials proposed, and r²SCAN+rVV10, optB88-vdW and RPBE are single points on those structures. optB88-vdW is close kin to rev-vdW-DF2, so their agreement shows little, and RPBE has no dispersion, so it binds large fragments too weakly. A star marks what is adsorbed. Each fragment is alone in its cell on a clean face, where a film that grows is crowded and rough. Energies are electronic, with no zero-point energy unless they say so. The slab is Al32Co32, with its lowest 32 atoms held, in a cell of 0.91 nm² by 22.5 Å, with a dipole correction. Its k-mesh is 2×2 shifted for structures and 3×3 shifted for energies, which are extrapolated from a Gaussian smearing of 0.2 eV. Each energy had a search for lower electronic states. rev-vdW-DF2's also tested for a magnet, and the other methods have spin only where it found one. Free molecules and solids were relaxed in rev-vdW-DF2 too, in cells and meshes of their own, and each method has one cutoff for them and the slab. Atoms count as bonded within 1.22 times the sum of their covalent radii plus 0.1 Å, and hollows of different stacking aren't told apart. Wavenumbers are with the slab held still, so by the reduced mass the stretch of a bond to one of its atoms is too low, by up to about half where that atom is much the lighter.", "search": "The learned potential PET-MAD relaxed 112 starts, which were made by bringing the free molecule down onto the face, and as that could put its centre on the slab, 72 more that were docked. It then tried 96 changes to the lowest. Another learned potential relaxed 144 more starts. DFT relaxed 3 of the proposed structures.", "known_errors": ["Against 9 binding energies of H, O and small molecules on Ru, Rh and Ir, derived from measurements, the mean absolute error was 0.33 eV (29% of the mean size) in rev-vdW-DF2, 0.49 (43%) in r²SCAN+rVV10, 0.33 (29%) in optB88-vdW and 0.29 (25%) in RPBE. In rev-vdW-DF2, all of them were too strong. RPBE's error is mostly that of NH₃ and two alkanes, which it binds too weakly or not at all. In rev-vdW-DF2, 7 differences between them of over 0.2 eV (0.61 on average) were 25% off, and 100% had the right sign. So rev-vdW-DF2 missed our pass mark (0.2 eV and 25%, with differences under 50% off and 85% right in sign). Trends between faces are barely tested. No measured case had a halogen, a precursor or a large ligand, or was on Mo or a compound.", "In all 26 whole reactions that were checked against tabulated enthalpies (of metal halides, carbonyls and RuO₄), all four methods put the way from the gaseous precursor to the film too far uphill, by a mean 1.6 to 1.9 eV a molecule (47% to 57% of the mean size). Their spread doesn't show this error, and how it's shared among the steps is unknown.", "A random 75 early fragments were searched again, about three times as hard and from another seed. In rev-vdW-DF2 that found a state over 0.1 eV lower (3% of a mean formation energy) in 6 of them, by at most 0.8 eV. The larger ones among them had had about 50 to 65 starts on PET-MAD, where later ones have 112."], "first_starts_that_became_something_else_on_PET-MAD": {"Co(CO)3* + CO*": 27}, "adsorption_energy_eV": {"reaction": "Co(CO)4(g) → Co(CO)4*", "unpaired_electrons_in_the_gas": 1, "rev-vdW-DF2": -3.9, "r²SCAN+rVV10": -4.07, "optB88-vdW": -3.78, "RPBE": -2.41, "range": "1.66 eV, 47% of their mean size (0.29 eV without RPBE)", "signs": "agree"}, "formation_energy_eV": {"reaction": "Co(solid) + 4 CH4(g) + 4 H2O(g) → Co(CO)4* + 12 H2(g)", "rev-vdW-DF2": 4.74, "r²SCAN+rVV10": 5.75, "optB88-vdW": 4.44, "RPBE": 6.27, "range": "1.83 eV, 35% of their mean size (1.31 eV without RPBE)", "signs": "agree"}, "desorption": {"about": "Whole, by detailed balance with an ideal gas, assuming that every collision sticks with no barrier, on 15 sites a nm². It may react sooner. The adsorbate's atoms vibrate harmonically on a rigid slab, with imaginary modes and those under 50 cm⁻¹ raised to that, which understates the entropy of what is loosely bound.", "°C": [200, 300, 400], "rev-vdW-DF2_zero_point_change_on_adsorbing_eV": 0.02, "free_energy_of_adsorption_at_10_Pa_eV": {"rev-vdW-DF2": [-2.44, -2.15, -1.86], "r²SCAN+rVV10": [-2.61, -2.32, -2.02], "optB88-vdW": [-2.32, -2.02, -1.73], "RPBE": [-0.95, -0.65, -0.36]}, "log10_rate_constant_per_s": {"rev-vdW-DF2": [-22.2, -15.1, -10.2], "r²SCAN+rVV10": [-24.0, -16.6, -11.4], "optB88-vdW": [-20.9, -14.0, -9.2], "RPBE": [-6.3, -2.0, 1.0], "range": [17.7, 14.6, 12.4], "range_without_RPBE": [3.1, 2.6, 2.2]}}, "in_rev-vdW-DF2": {"bonded": "Co to 2 Al and 2 Co; C to 1 Co (×2)", "bonds_to_the_slab_Å": {"Co1–Co(s)": [2.48, 2.48], "Co1–Al(s)": [2.67, 2.68], "C4–Co(s)": [1.82], "C8–Co(s)": [1.82]}, "own_bonds_Å": {"Co1–C2": 1.78, "C2–O3": 1.15, "Co1–C4": 2.01, "C4–O5": 1.19, "Co1–C6": 1.78, "C6–O7": 1.15, "Co1–C8": 2.01, "C8–O9": 1.19}, "bader_charge_e": -1.05, "bader_charges_e": {"Co1": 0.21, "C2": 0.9, "O3": -1.1, "C4": 0.67, "O5": -1.11, "C6": 0.9, "O7": -1.1, "C8": 0.67, "O9": -1.11}, "work_function_eV": {"clean": 5.0, "with_it": 5.75}, "d_band_centre_of_the_bonded_atoms_when_clean_eV": -0.72, "largest_move_of_a_slab_atom_Å": 0.18, "wavenumbers_cm-1": "37 49 58 71 81 84 105 113 173 186 194 276 342 350 399 409 417 437 452 489 495 531 533 1757 1771 1987 2021", "poses_and_their_eV_above_it_on_the_structures_mesh": [["Co to 2 Al and 2 Co; C to 1 Co (×2)", 0.0], ["Co to 2 Al and 2 Co; C to 1 Al and 2 Co (×2); O to 1 Co (×2)", 0.31]], "structure_Å": "Co1 0.00 0.00 1.87; C2 1.13 -0.80 2.99; O3 1.79 -1.26 3.81; C4 -1.16 -1.63 1.69; O5 -1.65 -2.32 2.52; C6 -1.11 0.79 3.01; O7 -1.77 1.25 3.83; C8 1.15 1.64 1.69; O9 1.64 2.33 2.52; Al(s) -1.64 1.16 0.10; Al(s) 1.63 -1.15 0.10; Co(s) 0.88 1.26 -0.07; Co(s) -0.90 -1.26 -0.07"}, "doubts": ["Some of these results are doubtful; see the notes after them."], "notes_on_the_results": {"doubts": ["In DFT 1 of its 3 starts didn't stay whole, and the lowest of those became Co(CO)3* + CO*, so this minimum may be a high and short-lived one, whose energy is no guide to how strongly the face binds it."]}, "run_times": ["a search for a fragment's poses with the learned potential PET-MAD (73 atoms): 1,938 s on 16 vCPUs (AMD EPYC).", "relaxations with a learned potential, and not DFT (73 atoms): 26 s on one shared H100.", "rev-vdW-DF2 relaxation of a slab, 4 runs (64 to 73 atoms): 17 to 367 s each on 16 vCPUs (AMD EPYC).", "rev-vdW-DF2 single point on a slab, with a search for lower electronic states, 3 runs (64 to 73 atoms): 11 to 299 s each on 16 vCPUs (AMD EPYC).", "r²SCAN+rVV10 single point on a slab, with a search for lower electronic states, 2 runs (64 to 73 atoms): 62 to 140 s each on 16 vCPUs (AMD EPYC).", "optB88-vdW single point on a slab, with a search for lower electronic states, 2 runs (64 to 73 atoms): 23 to 46 s each on 16 vCPUs (AMD EPYC).", "RPBE single point on a slab, with a search for lower electronic states, 2 runs (64 to 73 atoms): 15 to 39 s each on 16 vCPUs (AMD EPYC).", "rev-vdW-DF2 force constants of an adsorbate by finite differences in the DFT code, 2 runs (73 atoms): 225 to 291 s each on 16 vCPUs (AMD EPYC)."]}